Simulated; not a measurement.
{"formula": "Pd3Pt7Cu2", "space_group": "P2/m", "property": "Bader charges", "method": {"name": "r²SCAN, with Bader's analysis of the density", "program": "our DFT code", "known_error": "In our tests on over 100 crystals, our DFT code's and VASP's mean charges of an element differed by 0.01 e in the median, and by about 0.3 e at most, in perchlorates, where our DFT code's match a calculation with all the electrons."}, "notes": ["Sites are numbered by element in the order of the structure's list, and are given only where an element's atoms differ by 0.05 e or more.", "A Bader charge is not an oxidation state: in a salt it's usually smaller, and in an alloy it also counts how the atoms share the space.", "Our own script averages the atoms' charges, and gives any maximum of the density on a bond between two like atoms of a non-metal or metalloid to those atoms.", "Electrons between the atoms, as in an electride, count as an atom's unless the density has a maximum there.", "The values leave out spin–orbit coupling."], "caution": "The crystal's structure or ground state is in some doubt; see the notes after the results.", "values": {"mean_charges_e": {"Pd": 0.09, "Pt": -0.15, "Cu": 0.38}, "charges_of_unlike_sites_e": {"Pd1": 0.15, "Pd2": 0.06, "Pt1": -0.06, "Pt2": -0.21, "Pt3": -0.11, "Pt4": -0.16}, "mean_basin_volumes_Å3": {"Pd": 14.4, "Pt": 16.2, "Cu": 11.1}}, "structure": {"cell": {"a": 4.985, "b": 2.705, "c": 13.329, "beta": 95.97}, "sites": [["Pd", "1a", 0, 0, 0], ["Pd", "2n", 0.0432, 0.5, 0.661], ["Pt", "1e", 0.5, 0.5, 0], ["Pt", "2m", 0.2492, 0, 0.4935], ["Pt", "2m", 0.273, 0, 0.8295], ["Pt", "2n", 0.2301, 0.5, 0.1726], ["Cu", "2m", 0.4652, 0, 0.3294]], "relaxed_in": "r²SCAN", "starting_structure": "a calculated one from the Alexandria database"}, "ground_state": {"method": "r²SCAN", "program": "our DFT code", "energy_above_hull_meV_per_atom": 96, "magnetic_order": "antiferromagnetic", "kind_of_order_is_decided_in_this_method": false}, "notes_on_the_results": {"notes": ["The remaining notes are on the crystal's structure and ground state.", "The magnetic order is undecided, since the lowest states are too close to rank with confidence. DFT often gives a metal weak moments that the real one lacks, so this one's may not be real.", "The moments vanish in a run with spin–orbit coupling, so the magnetic order that is given may exist only without it."]}, "run_times": {"this_property": ["Our DFT code, r²SCAN single point with Bader charges (24 atoms, 252 k-points, spin-polarised): 7.9 min on 16 vCPUs (Intel Xeon)."]}}